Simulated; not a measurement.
{"formula": "La8GeSb3Te4", "space_group": "R-3m", "property": "plasma frequency and Fermi velocity", "method": {"name": "r²SCAN+rVV10", "program": "The DFT code and BoltzTraP2 26.3.1", "known_error": "In our tests on 28 metals, its plasma frequencies missed the measured ones by 13% in the median and were mostly too high, most of all in the magnets Fe and FeSn, at 1.7 and 2.6 times the measured."}, "notes": ["BoltzTraP2 interpolated the bands from 288 irreducible k-points. The sums over the Fermi surface are at 300 K, without spin–orbit coupling. The plasma frequency is Drude's, unscreened. All electrons are taken to have one mean free path λ, which isn't calculated. Correlations that make electrons heavier are left out."], "values": {"plasma_frequency_eV": 3.5, "rms_fermi_velocity_1e5_m_per_s": 6.46, "resistivity_times_mean_free_path_1e-16_ohm_m2": 26.4, "lowest_plasma_frequency_eV": 3.45, "highest_plasma_frequency_eV": 3.53, "resistivity_times_mean_free_path_along_best_axis_1e-16_ohm_m2": 26.3, "resistivity_times_mean_free_path_along_worst_axis_1e-16_ohm_m2": 26.7}, "structure": {"cell": {"a": 9.145, "c": 22.468}, "sites": [["La", "6c", 0, 0, 0.2528], ["La", "18h", 0.1613, 0.8387, 0.0782], ["Ge", "3a", 0, 0, 0], ["Sb", "9e", 0.5, 0, 0], ["Te", "3b", 0, 0, 0.5], ["Te", "9d", 0.5, 0, 0.5]], "relaxed_in": "r²SCAN+rVV10", "starting_structure": "a calculated one from the Alexandria database"}, "ground_state": {"method": "r²SCAN+rVV10", "program": "dft", "energy_above_hull_meV_per_atom": 5, "magnetic_order": "none"}, "notes_on_the_results": {"notes": ["The plasma frequency is 3.53 eV in the ab plane and 3.45 along c, with a root mean square of 3.50. On their own k-mesh, these sums have 0.38 states per eV and atom at the Fermi level.", "The resistivity times λ is 26.3 × 10⁻¹⁶ Ω m² in the ab plane and 26.7 along c, with a harmonic mean of 26.4."]}, "run_times": {"this_property": ["r²SCAN+rVV10 single point with band energies, 7 runs (16 atoms, 108 k-points): from 13 s (bands at 19 k-points) to 75 s (bands at 320 k-points) on 16 vCPUs (AMD EPYC), summing to 6.1 min.", "BoltzTraP2, band interpolation and Boltzmann transport, 4 runs (16 atoms): from 2 s (4 bands, 19 irreducible k-points) to 3 s (6 bands, 288 irreducible k-points) on 4 vCPUs (Intel Xeon), summing to 11 s.", "Together these used 98 vCPU-minutes."]}}